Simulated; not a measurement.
{"formula": "Ti4MoRh3", "space_group": "I4/mmm", "property": "electric field gradients and quadrupole couplings", "method": {"name": "r²SCAN", "program": "dft", "known_error": "In our tests on 74 crystals, 83 quadrupole couplings of various elements lay typically 10% from the measured ones, and within 25% four times in five, though small ones can be far off."}, "notes": ["The gradients are for atoms at rest. Vzz is the tensor's principal value of largest size. A coupling is the size of eQVzz/h, for the isotope's tabulated quadrupole moment Q (Stone, IAEA, INDC(NDS)-0833, 2021). A site's number counts its element's sites in the structure's order."], "caution": "Some of these results are doubtful; see the notes after them.", "structure": {"cell": {"a": 4.394, "c": 12.301}, "sites": [["Ti", "8g", 0, 0.5, 0.1239], ["Mo", "2a", 0, 0, 0], ["Rh", "2b", 0, 0, 0.5], ["Rh", "4e", 0, 0, 0.2526]], "relaxed_in": "r²SCAN", "starting_structure": "a guess, made by putting other elements into another crystal's structure, and relaxing or resizing it with learned potentials"}, "values": {"sites": {"Ti": {"Vzz_1e21_V_per_m2": 0.3, "asymmetry": 0.4, "Vzz_axis": "along c", "isotope": "49Ti", "quadrupole_coupling_size_MHz": 1.77, "highest_NQR_line_MHz": 0.372}, "Mo": {"Vzz_1e21_V_per_m2": 0.86, "asymmetry": 0.0, "isotope": "95Mo", "quadrupole_coupling_size_MHz": 0.458, "highest_NQR_line_MHz": 0.137}, "Rh1": {"Vzz_1e21_V_per_m2": 6.5, "asymmetry": 0.0}, "Rh2": {"Vzz_1e21_V_per_m2": -4.55, "asymmetry": 0.0}}}, "ground_state": {"method": "r²SCAN", "program": "dft", "energy_above_hull_meV_per_atom": 0, "magnetic_order": "none"}, "notes_on_the_results": {"notes": ["At Mo, Rh1 and Rh2, a coarser mesh of k-points may change the gradient by up to a quarter, or by 0.04 × 10²¹ V/m² where it is small."]}, "run_times": {"this_property": ["r²SCAN single point with electric field gradients (8 atoms, 4,000 k-points): 15 s on 16 vCPUs (AMD EPYC).", "r²SCAN single point with electric field gradients (8 atoms, 1,600 k-points): 30 s on 4 vCPUs (AMD EPYC).", "Together these used 6.0 vCPU-minutes."]}}